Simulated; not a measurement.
{"formula": "V2Te2O9", "space_group": "P2_1/c", "property": "point defect", "of": {"defect": "Cl on O's site", "site": ["O", "4e", 0.1906, 0.6417, 0.9498]}, "method": {"name": "r²SCAN supercell at one k-point, searched from several starting structures in PBEsol, relaxed in VASP, given its energies by single points in our DFT code, corrected for its size, and set against HSE06's band edges", "program": "VASP 6.6.1 for the supercells' structures, with our DFT code for their energies, our DFT code for the band edges and the permittivity, our DFT code for the search for higher spins, and pydefect 0.10.1 for the correction", "known_error": "Twenty donors' levels were 0.15 eV from measured ones on average, but the seven deeper than 0.1 eV were 0.4 off and the worst 1.4; formation energies were 0.5 eV off for Schottky and Frenkel pairs, nearly all in halides, and a like calculation of neutral oxygen vacancies was 0.8 eV off. All those tests but the oxygen vacancies' had VASP's energies for the supercells, and not our DFT code's. For those energies the cells weren't relaxed again in our DFT code, which would usually change the energies only slightly. A capture's relaxation and emission peak are more sensitive to that."}, "notes": ["The remaining notes are on the crystal's structure and ground state.", "In our tests on thirteen oxides of pentavalent V, the gap in r²SCAN was from 13% narrower than the measured one to 30% wider, and more often wider."], "caution": "Some of these results are doubtful; see the notes after them.", "structure": {"cell": {"a": 7.23, "b": 9.583, "c": 10.112, "beta": 93.96}, "sites": [["V", "4e", -0.0012, 0.249, 0.0397], ["V", "4e", 0.2915, 0.537, 0.2645], ["Te", "4e", 0.1377, 0.0205, 0.2881], ["Te", "4e", 0.4565, 0.2207, 0.5623], ["O", "4e", 0.0727, 0.6378, 0.57], ["O", "4e", 0.0611, 0.6394, 0.3058], ["O", "4e", 0.0951, 0.0601, 0.6739], ["O", "4e", 0.1695, 0.1512, 0.4292], ["O", "4e", 0.1906, 0.6417, 0.9498], ["O", "4e", 0.2435, 0.1963, 0.125], ["O", "4e", 0.3472, 0.0422, 0.8983], ["O", "4e", 0.4081, 0.7024, 0.2802], ["O", "4e", 0.4452, 0.0418, 0.6433]], "relaxed_in": "r²SCAN", "starting_structure": "a measured one from the Crystallography Open Database"}, "values": {"host_band_gap_eV": 3.23, "stable_charges": [1, 0], "further_charges_may_be_stable": true, "transition_levels": [{"charges": "+1/0", "above_valence_band_eV": 2.21, "below_conduction_band_eV": 1.02}], "formation_energy_with_fermi_level_at_valence_band_top_eV": {"+1": -0.85, "0": 1.36}, "formation_energy_with_fermi_level_in_mid_gap_eV": 0.76, "growth_for_these_energies": {"favours_the_defect": "most", "chemical_potentials_from_elements_at_0_K_eV": {"Cl": -1.2, "O": -1.33}, "in_equilibrium_with": ["Cl₂ gas at 1000 K and 1 bar", "solid VO(TeO₃) from the Materials Project"]}, "unpaired_electrons": {"+1": 0, "0": 1}, "capture_of_a_carrier": {"charge_before": 0, "captures": "hole", "zero_phonon_line_eV": 2.21, "relaxation_energy_eV": 0.66, "mean_phonon_energy_meV": 69, "huang_rhys_factor": null, "classical_barrier_to_nonradiative_capture_eV": null, "emission_peak_if_radiative_eV": 1.55, "emission_width_at_300_K_eV": 0.54}}, "ground_state": {"method": "r²SCAN", "program": "our DFT code", "energy_above_hull_meV_per_atom": 0, "magnetic_order": "none"}, "notes_on_the_results": {"notes": ["Charges from +1 to −1 were calculated, in a supercell of 104 atoms whose images lie 12.0 Å apart. There, at one mean-value k-point, away from Γ, VASP relaxed eleven defect structures with PBEsol, and then, with r²SCAN, the best at each charge that the defect held. A relaxation stops, often at its first step in the second functional, once it is predicted to gain under 4 meV more in the first or 8 meV in the second, and that gain is counted. One that runs out of steps may have up to 50 meV left. The size correction (after Kumagai and Oba) uses a static permittivity of 14 to 22 by axis. Of three sites it is on the one that is lowest at a charge of +1, by 0.45 and 0.99 eV in PBEsol. Its other charges were started only there, and on another site its levels may differ. Of the nine sites that O has, only three were calculated.", "Aligned by the mean electrostatic potential, HSE06's valence-band top lies 0.51 eV below r²SCAN's, and its conduction-band bottom 0.56 eV above r²SCAN's, whose gap is 2.16 eV with the supercell's settings. These values leave out spin–orbit coupling, which hardly changes the ground state's gap. Unless it is said below, a deep level stays put while those edges move, so its depth changes by that edge's shift.", "The formation energies and levels are from single points in our DFT code with r²SCAN, at the same k-point, on the structures that VASP relaxed: the perfect cell's and the defect's at charges of +1, 0 and −1. The elements' energies are our DFT code's too, as the chemical potentials are. The structures, the spins, the orbitals that decide which states count and the relaxation that follows a capture are VASP's. So are r²SCAN's own gap and band edges above, and the energy by which the perfect crystal traps a carrier, which therefore compares only roughly with the energies here.", "At a charge of +1, it has 1 V at 2.26 Å, where O had 1 V at 1.73 Å, and lies 0.6 Å off the site. At a charge of 0, with one unpaired electron and 78% of the atoms' spin on one V, it has 1 V at 2.29 Å and 1 Te at 2.73 Å, where O had 1 V at 1.73 Å and 1 Te at 2.67 Å, and lies 0.6 Å off the site. At a charge of −1, with two unpaired electrons and 78% of the atoms' spin on two V, it has 1 V at 2.28 Å and 1 Te at 2.75 Å, where O had 1 V at 1.73 Å and 1 Te at 2.67 Å, and lies 0.7 Å off the site.", "Where a closed shell's last filled and first empty orbitals lay close in energy and were at least partly localised, our DFT code relaxed it in r²SCAN both without spin and as a triplet. For the charge of −1, where they lay 0.03 eV apart, the triplet was then relaxed in VASP too, and there it lies 1.62 eV lower than the closed shell once the spread carriers have moved with the band edges (0.49 eV lower before), and so takes its place. No state with opposed spins and no net moment was sought.", "At a charge of 0 the defect can capture a hole from the valence-band top, which frees 2.21 eV. The atoms then move, by 2.0 amu^½ Å in mass-weighted distance, and give 0.66 eV to phonons, so the emission peaks at 1.55 eV. Of that relaxation, 0.27 eV is the correction for the cell's size, mostly for the ions' polarisation beyond it. The motion and its forces are only those within the cell. By the forces that set off that motion, the phonons' mean energy is 69 meV. That makes the band 0.50 eV wide at half its height in the cold, and 0.54 eV at 300 K. The classical barrier to capture and the Huang–Rhys factor are too sensitive to the small forces that were left on the initial structure to be given. Any error in HSE06's gap passes into these energies. Stiff modes rule the phonons' mean energy, so a Huang–Rhys factor made from it would be a lower bound. The hole is taken from its band's edge, though by this method it first traps itself in this crystal, by 0.37 eV, which would lower the zero-phonon line by as much. In our tests in GaN, this method's emission peaks were 0.15 to 0.9 eV too low.", "At a charge of −1 the extra electrons spread widely from each of the search's usual starting structures that settled in PBEsol, whose conduction band lies too low. So three distorted starting structures were relaxed again at a k-point where that band lies 0.12 eV higher. None gave a settled structure with those electrons localised in the gap. The triplet at that charge comes from a separate test. A DX centre isn't ruled out.", "At a charge of −1, but for the move of the conduction-band bottom to HSE06's, electrons are bound hardly more deeply than in the perfect crystal, if at all, and may lie on the host. So that charge isn't counted. Whether a charge more negative than 0 is stable isn't known, since that turns on an energy that this method can't give.", "These numbers aren't settled, and are only for information. With the Fermi level at the valence-band top, the formation energy came out at 4.01 eV at a charge of −1. Counted from the valence-band top, the runs put the level (0/−1) at 2.65 eV.", "Cl₂ and O₂ are taken as no richer than at 1000 K and 1 bar, and all else is at 0 K. With the Fermi level less than 0.85 eV above the valence-band top its energy is below zero, so it would form until it had pushed the Fermi level back. The supercell's shape and volume were held, and the strain around this Cl reaches its images, so the formation energies may be too high or too low.", "Each charge's spin was chosen at a k-point that splits degenerate levels, and in PBEsol unless another came close there or a triplet was run as above, so a higher one may be the true one. Only the nearest neighbours are listed, so longer bonds may be left out. In such a compound of V, HSE06's gap may be too wide as well as too narrow, and the levels' depths err with it. The edges' error also passes into the formation energies of charged states, and of those with a shallow or localised carrier."]}, "run_times": {"this_property": ["Our DFT code, r²SCAN single point (52 atoms, 16 k-points): 13 s on 16 vCPUs (AMD EPYC).", "Our DFT code, HSE06 single point with band energies (52 atoms, 16 k-points, bands at 3 k-points): 6.9 min on 32 vCPUs (AMD EPYC).", "Our DFT code, r²SCAN single point with band energies (52 atoms, 36 k-points, bands at 4 k-points): 22 s on 16 vCPUs (AMD EPYC).", "Our DFT code, r²SCAN DFPT Γ-point phonons, permittivity and Born charges with their ground state (52 atoms, 24 k-points, further k-points of its own for the field's response): 5.8 min on 16 vCPUs (AMD EPYC).", "pydefect, finite-size charge corrections, 15 runs: 2 to 4 s each on 4 vCPUs, summing to 35 s.", "Our DFT code, r²SCAN relaxation of a supercell's atoms, to compare its spins, 2 runs (104 atoms, 1 k-point): 6.8 min (4 steps) and 27 min (spin-polarised, 10 steps) on 4 vCPUs (Intel Xeon).", "Our DFT code, r²SCAN single point, 4 runs (104 atoms, 1 k-point): from 59 s to 3.6 min (spin-polarised, charged cell) on 4 vCPUs (Intel Xeon), summing to 8.5 min.", "Its runs, timed or not, include those on the perfect crystal, and any on an element, but not those behind its hull of competing phases."]}}